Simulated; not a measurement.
{"property": "XPS core-level shifts at a defect", "host": "monoclinic ZrO₂", "formula": "ZrO2", "space_group": "P2_1/c", "defect": "Se on a site of O", "symbol": "Se_O(0)", "charge": 0, "series": ["Core-level shifts of the host's atoms around a guest on a site of O in monoclinic ZrO₂"], "method": "Every value is calculated by DFT, and not measured, in the plane-wave PAW program VASP 6.6.1. The cell has 144 sites, on a lattice from r²SCAN in our DFT code, with one mean-value k-point, a cutoff of 410 eV and the PAW files O, Se_GW and Zr_sv. The start is the lowest state of this charge in an earlier search of many sites, shapes and spins, in r²SCAN and HSE06. Its relaxation is in the meta-GGA r²SCAN, as a closed shell. That state's bonds, charges and core levels are used to choose at most three atoms, within 5.5 Å of the defect. On that structure, r²SCAN, the screened hybrid HSE06 and the GGA PBEsol give each one's binding energy as the difference of two total energies (ΔSCF), without and with a whole core hole. Its electron leaves the cell, the valence electrons relax, and the atoms and the other core electrons are held. The hole has no spin, and there is no spin–orbit coupling. Such an energy holds a constant of the PAW file, so only its shift is given, from a reference in the same supercell. Our own code aligns each cell with the perfect one by its far atoms' core levels, and takes out the potential of a charged defect's images, as Kumagai and Oba's point charges (Phys. Rev. B 89, 195205) in the crystal's calculated static permittivity. Bader charges are from critic2, with the smooth valence density summed in the whole density's basins, so they can differ from all-electron ones. The warm-ups start from neutral atoms' density, which in a charged cell draws a harmless warning from VASP's mixer (BRMIX).", "definitions": "A positive shift is to a higher binding energy. It's that between two peaks of one sample, with one Fermi level, in the limit of few defects. A defect that moves the Fermi level also moves all the peaks together, which isn't counted. A charged defect's own potential is counted, with no screening by free carriers or by a nearby defect of the other sign. The initial-state part is from the Kohn–Sham core level in the ground state, and the screening part is the rest, which is negative where the electrons screen the hole better than at the reference. The final state is the one that an SCF with a closed shell reached, and there are no satellites, widths or intensities. Few atoms lie beside a dilute defect, so a shift doesn't show that its peak could be seen. A small v is a vacancy.", "lab_check": "This method missed its lab check, whose mark was a mean miss of 25%. On 36 shifts of a host's atom with one or two known bonds changed, r²SCAN's mean miss was 0.63 eV, or 56% of the measured shifts' mean size (59% in HSE06 and 52% in PBEsol). Of the 34 that were measured at 0.3 eV or more, it gave 33 the right sign and 1 almost no shift, but it gave the smaller shift of Si–H in silicon the wrong sign. All are lines of O, C, Si, Ge or As, so no metal's line was checked, and none was measured at a lone defect in a bulk crystal. They are of the same bond at a surface, at an interface or in a film, where its strain, screening and charge differ. Our shift was too large in 13 of the 14 where our defect was charged (mostly O–H), and too small in 15 of the 22 where it was neutral. On 6 shifts between two forms of a guest, mostly in heavily doped or implanted samples, r²SCAN's mean miss was 2.55 eV (89%), with every sign right. Most of that miss is from two shifts in SiO₂ between forms of opposite charge, which it made about 2.5 times too large.", "known_error": "In our tests in r²SCAN, a cell about twice as large moved 35 shifts at 16 charged defects by a mean 0.02 eV (1.5% of their mean size) and at most 0.08, and 12 shifts at 6 neutral ones by a mean 0.04 eV (6%) and at most 0.15, at a deep defect in silicon. A cutoff of 600 eV with harder PAW files for the light elements moved 20 shifts by a mean 0.01 eV (0.7%). Like atoms' core levels in the perfect cells differ by up to 0.04 eV, and mostly by under 0.01, so a shift of under 0.1 eV means little. Searching 47 defects again, with three times the random moves, found a state that was over 0.1 eV lower at 5 of their 154 stable charges (3%), all in oxides.", "notes": ["A list of an atom's neighbours stops at twelve or fourteen, and may skip mere contacts, so more atoms can lie within its range of lengths.", "Se's own line isn't given, as this defect is the reference for Se's other forms in this crystal."], "lines": [{"line": "Zr 3d", "atom": "Zr3", "which": "the Zr whose bonds the defect changes most, or one of several such, which is on or near a site of its own, 2.5 Å from the nearest part of the defect", "neighbours_in_r²SCAN": "6 O at 2.05 to 2.36 Å and 1 Se at 2.48 Å", "Bader_charge_in_r²SCAN_e": 2.52, "against": "the line of Zr in the perfect crystal", "shift_eV": {"r²SCAN": -0.46, "HSE06": -0.48, "PBEsol": -0.44}, "agreement_between_methods": "The three methods agree on the sign. They span 0.04 eV, or 9% of their mean size.", "parts_in_r²SCAN_eV": {"initial_state": -0.21, "screening": -0.25}, "alignment_and_images_included_in_r²SCAN_eV": 0.08, "reference_sites_in_r²SCAN": [{"neighbours": "7 O at 2.05 to 2.27 Å", "Bader_charge_e": 2.66}]}, {"line": "O 1s", "atom": "O20", "which": "of the O at and around the defect, the one with the largest initial-state shift, which is on or near a site of its own, 4.4 Å from the nearest part of the defect", "neighbours_in_r²SCAN": "4 Zr at 2.08 to 2.28 Å", "Bader_charge_in_r²SCAN_e": -1.34, "against": "the line of O on the same kind of site in the perfect crystal", "shift_eV": {"r²SCAN": 0.31, "HSE06": 0.31, "PBEsol": 0.3}, "shift_from_the_mean_line_of_all_its_sites_eV": {"r²SCAN": 0.53, "HSE06": 0.56, "PBEsol": 0.52}, "agreement_between_methods": "The three methods agree on the sign. They span 0.01 eV, or 3% of their mean size.", "parts_in_r²SCAN_eV": {"initial_state": 0.28, "screening": 0.03}, "alignment_and_images_included_in_r²SCAN_eV": 0.08, "reference_sites_in_r²SCAN": [{"is_this_atom's": true, "share": 0.5, "neighbours": "4 Zr at 2.15 to 2.27 Å", "Bader_charge_e": -1.36, "shift_from_the_mean_eV": 0.22}, {"share": 0.5, "neighbours": "3 Zr at 2.05 to 2.16 Å", "Bader_charge_e": -1.3, "shift_from_the_mean_eV": -0.22}]}, {"line": "Zr 3d", "atom": "Zr17", "which": "of the Zr at and around the defect, the one with the largest positive initial-state shift, which is on or near a site of its own, 3.4 Å from the nearest part of the defect", "neighbours_in_r²SCAN": "7 O at 2.05 to 2.32 Å and 1 Se at 3.39 Å", "Bader_charge_in_r²SCAN_e": 2.66, "against": "the line of Zr in the perfect crystal", "shift_eV": {"r²SCAN": 0.14, "HSE06": 0.15, "PBEsol": 0.13}, "agreement_between_methods": "The three methods agree on the sign. They span 0.02 eV, or 14% of their mean size.", "parts_in_r²SCAN_eV": {"initial_state": 0.19, "screening": -0.05}, "alignment_and_images_included_in_r²SCAN_eV": 0.08, "reference_sites_in_r²SCAN": [{"neighbours": "7 O at 2.05 to 2.27 Å", "Bader_charge_e": 2.66}]}], "structure_in_r²SCAN": {"shape": "One Se lies 0.85 Å from a 3-fold site of O, with 4 Zr at 2.48 to 2.94 Å and 8 O at 2.70 to 3.04 Å. The site of O that holds Se is of kind 2 of 2, which has 3 Zr at 2.05 to 2.16 Å in the perfect crystal.", "largest_force_eV_per_Å": 0.02, "triplet_above_the_closed_shell_at_this_structure_and_k_point_eV": 3.31, "nearest_and_most_shifted_atoms": {"columns": "atom, x, y and z (Å from the defect's middle), Bader charge (e), and initial-state shift (eV; O 1s and Zr 3d) from its own site in the perfect crystal, or for one of the defect's own atoms from its reference", "rows": ["Se1 0.000 0.000 0.000 -1.00 –", "Zr2 -2.322 -0.776 0.374 +2.52 -0.15", "Zr3 1.096 2.219 -0.138 +2.52 -0.21", "Zr4 0.477 -0.284 2.625 +2.57 +0.09", "O5 -1.077 -2.467 -0.220 -1.30 -0.19", "O6 2.044 0.962 1.620 -1.36 -0.04", "O7 0.360 1.609 -2.260 -1.30 -0.19", "O8 1.617 -1.873 1.429 -1.36 -0.07", "O9 2.031 -1.718 -1.259 -1.36 -0.11", "Zr10 1.310 -0.180 -2.631 +2.63 +0.05", "O11 -1.332 -1.286 2.294 -1.31 +0.04", "O12 2.598 0.907 -1.064 -1.35 -0.14", "O13 -2.742 0.793 -1.039 -1.35 +0.03", "O14 -0.771 3.037 -0.340 -1.31 +0.15", "Zr15 3.103 -0.631 0.384 +2.66 +0.10", "O16 -0.425 -1.282 -2.895 -1.31 +0.04", "Zr17 0.845 -3.285 -0.019 +2.66 +0.19", "O18 -3.268 -1.749 -1.259 -1.35 +0.17", "O19 1.630 3.528 1.361 -1.35 +0.17", "O20 2.091 3.619 -1.308 -1.34 +0.28"]}, "primitive_cell_Å": ["5.1534 0.0000 -0.0098", "0.0000 5.2249 0.0000", "-0.8617 0.0000 5.2606"], "supercell_matrix": [[-1, -2, -1], [1, -2, 1], [-2, 1, 1]], "nearest_image_Å": 12.5}, "run_times": ["r²SCAN relaxation in VASP, with core levels and a triplet's single point (144 atoms): 2,172 s on 16 vCPUs (AMD EPYC).", "r²SCAN relaxation of the perfect cell in VASP, with core levels and Bader charges (144 atoms): 405 s on 16 vCPUs (AMD EPYC).", "r²SCAN single point in VASP, and its Bader charges in critic2, 2 runs (144 atoms): 170 to 312 s each on 16 vCPUs (AMD EPYC).", "r²SCAN single points without a core hole and with each, in VASP, from a semilocal warm-up, 3 runs (144 atoms): 577 to 960 s each on 16 vCPUs (AMD EPYC).", "HSE06 single point without a core hole, in VASP, from a semilocal warm-up, 2 runs (144 atoms): 1,288 to 1,351 s each on 16 vCPUs (AMD EPYC).", "HSE06 single point with a core hole, in VASP, from a semilocal warm-up, 6 runs (144 atoms): 723 to 1,271 s each on 16 vCPUs (AMD EPYC).", "PBEsol single points without a core hole and with each, in VASP, from a semilocal warm-up, 3 runs (144 atoms): 239 to 607 s each on 16 vCPUs (AMD EPYC).", "PBEsol single point without a core hole, in VASP, from a semilocal warm-up (144 atoms): 140 s on 16 vCPUs (AMD EPYC)."]}